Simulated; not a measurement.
{"formula": "CsPb2PuO6", "space_group": "R3", "property": "orbital make-up of the electronic states", "method": {"name": "r²SCAN+U (U = 1 eV on Pu), with Löwdin's projections of the states", "program": "dft", "known_error": "We haven't tested it with a U on an f shell, and without a U another choice of orbitals often changes a share by 10 to 60% of itself, and typically moves a centre by 0.1 eV, or by 0.3 for an early metal's d and 0.7 for a metal's p."}, "notes": ["The DFT code projects the states on free atoms' orbitals, made orthogonal by Löwdin's method, and our own script averages over energy, so counts and shares are approximate.", "A shell's centre is the mean energy of the middle 80% of its filled states, over all its element's atoms, and its marks are the means around their 10% and 90% points. Its count includes its share of the bonds, so a formally empty shell has one too.", "What a shell has below the lowest energy that is counted, as in the 2s bands of N, O and F, is left out, so its count can be short.", "Energies are from the valence-band top, and states are counted down to −12 eV, or −17 for Cs 5p and Pb 6s. A shell may have gaps between its marks, so its centre is a mean and needn't be a level. Weight in a distant band can pull a mark far out, and the centre too.", "The U lowers the filled states of the shell that it acts on and raises the empty ones, so these figures depend on its size.", "In reality the 5f states of Pu are much changed by spin–orbit coupling and by correlation, which are left out, so their figures are only a rough guide.", "The shares of the highest filled and the lowest empty state are means over any states that are degenerate with them. Those within 0.3 eV can differ, since a flatter band nearby can outweigh that state.", "The rest of the states lies in shells that aren't named, such as most elements' outer s, or in no orbital, as between the atoms. Most metals' empty p shells aren't projected on, so their neighbours' counts and shares take in part of that weight.", "The empty d shell of Cs isn't projected on, so the other atoms' shares take in part of that weight.", "The d shell of Pu is wide enough to take in part of the neighbours' states, so its weight in the filled states can be too high.", "These states are calculated without spin–orbit coupling, which would split Cs 5p and Pb 6p.", "The remaining notes are on the crystal's structure and ground state.", "With spin–orbit coupling a gap in r²SCAN+U is usually too narrow, so it needn't be nearer the real one than the gap without.", "r²SCAN+U can choose the wrong magnetic order, or give one to a crystal that really has none."], "caution": "The crystal's structure or ground state is in some doubt; see the notes after the results.", "values": {"filled_shells": {"Cs 5p": {"electrons_per_atom": 5.9, "centre_eV": -7.17, "lower_mark_eV": -7.4, "upper_mark_eV": -6.2}, "Pb 6s": {"electrons_per_atom": 1.7, "centre_eV": -5.61, "lower_mark_eV": -7.6, "upper_mark_eV": -0.8}, "Pb 6p": {"electrons_per_atom": 0.9, "centre_eV": -2.78, "lower_mark_eV": -4.6, "upper_mark_eV": -0.8}, "Pu 6d": {"electrons_per_atom": 1.7, "centre_eV": -3.67, "lower_mark_eV": -6.7, "upper_mark_eV": -2.3}, "Pu 5f": {"electrons_per_atom": 4.7, "centre_eV": -2.13, "lower_mark_eV": -3.3, "upper_mark_eV": -1.1}, "O 2p": {"electrons_per_atom": 4.6, "centre_eV": -2.21, "lower_mark_eV": -4.3, "upper_mark_eV": -0.8}}, "shares_within_0.3_eV_of_the_valence_band_top_percent": {"O 2p": 68, "Pb 6s": 15, "Pu 5f": 6, "Pb 6p": 5, "Pu 6d": 1, "the rest": 5}, "shares_within_0.3_eV_of_the_conduction_band_bottom_percent": {"Pu 5f": 76, "O 2p": 17, "Pb 6p": 4, "the rest": 3}, "shares_of_the_highest_filled_state_percent": {"O 2p": 68, "Pb 6s": 16, "Pu 5f": 6, "Pb 6p": 4, "Pu 6d": 1, "the rest": 5}, "shares_of_the_lowest_empty_state_percent": {"Pu 5f": 76, "O 2p": 14, "Pb 6p": 7, "the rest": 4}}, "structure": {"cell": {"a": 6.123, "c": 18.517}, "sites": [["Cs", "3a", 0, 0, 0], ["Pb", "3a", 0, 0, 0.2176], ["Pb", "3a", 0, 0, 0.766], ["Pu", "3a", 0, 0, 0.5575], ["O", "9b", 0.0213, 0.4568, 0.1649], ["O", "9b", 0.1445, 0.7838, 0.2871]], "relaxed_in": "r²SCAN+U (U = 1 eV on Pu)", "starting_structure": "a calculated one from the Alexandria database"}, "ground_state": {"method": "r²SCAN+U", "program": "dft", "energy_above_hull_meV_per_atom": 157, "magnetic_order": "antiferromagnetic"}, "notes_on_the_results": {"notes": ["The highest energy at which Cs 5p holds most of the states is −7.11 eV, and the next band begins 0.05 eV above that.", "The remaining notes are on the crystal's structure and ground state.", "The ground state's moments on plutonium are the spins alone, without the orbital moments that spin–orbit coupling brings. The real moments on plutonium, and their order, may be quite different, or they may vanish.", "The electrons with a U may settle in several states, and this is the lowest that a search found in this cell."]}, "run_times": {"this_property": ["r²SCAN+U single point with density of states (20 atoms, 60 k-points, 540-point k-mesh for the density of states, spin-polarised): 17 min on 16 vCPUs (Intel Xeon)."]}}